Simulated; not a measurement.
{"formula": "(NH4)2CrF5·6H2O", "space_group": "P-3c1", "property": "orbital make-up of the electronic states", "method": {"name": "r²SCAN+U+rVV10 (U = 1 eV on Cr), with Löwdin's projections of the states", "program": "our DFT code", "known_error": "In our tests on eleven compounds of Cr to Ni, VASP's U, which acts on other orbitals than our DFT code's, gave the d states 1 to 9 points more of the valence edge, in one made the lowest empty state another band's, and moved the d states' centre up by up to 0.4 eV and the anion's p down by up to 0.6 in the five where those were compared, while another choice of orbitals often changes a share by 10 to 60% of itself."}, "notes": ["Our DFT code projects the states on free atoms' orbitals, made orthogonal by Löwdin's method, and our own script averages over energy, so counts and shares are approximate.", "A shell's centre is the mean energy of the middle 80% of its filled states, over all its element's atoms, and its marks are the means around their 10% and 90% points. Its count includes its share of the bonds, so a formally empty shell has one too.", "What a shell has below the lowest energy that is counted, as in the 2s bands of N, O and F, is left out, so its count can be short.", "Energies are from the valence-band top, and states are counted down to −12 eV. A shell may have gaps between its marks, so its centre is a mean and needn't be a level. Weight in a distant band can pull a mark far out, and the centre too.", "The U lowers the filled states of the shell that it acts on and raises the empty ones, so these figures depend on its size.", "The shares of the highest filled and the lowest empty state are means over any states that are degenerate with them. Those within 0.3 eV can differ, since a flatter band nearby can outweigh that state.", "The rest of the states lies in shells that aren't named, such as most elements' outer s, or in no orbital, as between the atoms. Most metals' empty p shells aren't projected on, so their neighbours' counts and shares take in part of that weight.", "The remaining notes are on the crystal's structure and ground state.", "In our tests on oxides, the gap in r²SCAN with a U missed measured ones by 0.5 eV on average, and was about as often too wide as too narrow.", "r²SCAN+U+rVV10 can choose the wrong magnetic order, or give one to a crystal that really has none."], "caution": "The crystal's structure or ground state is in some doubt; see the notes after the results.", "structure": {"cell": {"a": 6.799, "c": 13.342}, "sites": [["N", "4d", "1/3", "2/3", 0.1744], ["H", "4d", "1/3", "2/3", 0.097], ["H", "12g", 0.115, 0.2564, 0.3452], ["H", "12g", 0.176, 0.4189, 0.9389], ["H", "12g", 0.2059, 0.5109, 0.2002], ["Cr", "2b", 0, 0, 0], ["O", "12g", 0.0743, 0.263, 0.9116], ["F", "4d", "1/3", "2/3", 0.47], ["F", "6f", 0.2684, 0, 0.25]], "relaxed_in": "r²SCAN+U+rVV10 (U = 1 eV on Cr)", "starting_structure": "a calculated one from the Materials Project"}, "values": {"filled_shells": {"N 2p": {"electrons_per_atom": 4.3, "centre_eV": -6.27, "lower_mark_eV": -6.7, "upper_mark_eV": -2.9}, "H 1s": {"electrons_per_atom": 0.4, "centre_eV": -6.74, "lower_mark_eV": -7.7, "upper_mark_eV": -5.1}, "Cr 3d": {"electrons_per_atom": 4.0, "centre_eV": -1.79, "lower_mark_eV": -5.5, "upper_mark_eV": 0.0}, "O 2p": {"electrons_per_atom": 5.0, "centre_eV": -4.12, "lower_mark_eV": -7.5, "upper_mark_eV": -1.5}, "F 2p": {"electrons_per_atom": 5.7, "centre_eV": -2.29, "lower_mark_eV": -4.9, "upper_mark_eV": -1.7}}, "shares_within_0.3_eV_of_the_valence_band_top_percent": {"Cr 3d": 63, "O 2p": 29, "F 2p": 4, "H 1s": 1, "the rest": 3}, "shares_within_0.3_eV_of_the_conduction_band_bottom_percent": {"Cr 3d": 69, "O 2p": 21, "F 2p": 1, "H 1s": 1, "the rest": 9}, "shares_of_the_highest_filled_state_percent": {"Cr 3d": 60, "O 2p": 30, "F 2p": 6, "H 1s": 1, "the rest": 3}, "shares_of_the_lowest_empty_state_percent": {"Cr 3d": 69, "O 2p": 19, "H 1s": 1, "F 2p": 1, "the rest": 10}, "other_spins_edge_below_the_valence_band_top_eV": 1.34, "other_spins_edge_above_the_conduction_band_bottom_eV": 0.39, "top_and_bottom_have_opposite_spins": false}, "ground_state": {"method": "r²SCAN+U+rVV10", "program": "our DFT code", "energy_above_hull_meV_per_atom": 4, "magnetic_order": "ferromagnetic", "kind_of_order_is_decided_in_this_method": false}, "notes_on_the_results": {"notes": ["The remaining notes are on the crystal's structure and ground state.", "The magnetic order is undecided, since the lowest states are too close to rank with confidence.", "The gap depends on the order: in r²SCAN+U+rVV10 and on the same k-points, another state, with opposed spins and no net moment, has a gap that is 0.07 eV wider."]}, "run_times": {"this_property": ["Our DFT code, r²SCAN+U+rVV10 single point with density of states (68 atoms, 75 k-points, 500-point k-mesh for the density of states, spin-polarised): 3.0 min on 16 vCPUs (Intel Xeon)."]}}